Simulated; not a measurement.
{"formula": "SrCrF5", "space_group": "P2_12_12_1", "property": "effective masses", "method": {"name": "r²SCAN+U without spin–orbit coupling or phonons, as the bare bands' conductivity masses, averaged over each edge's carriers at 300 K", "program": "The DFT code and BoltzTraP2 26.3.1"}, "notes": ["A carrier's mass is the harmonic mean over directions.", "The distance to the next band is the least at one k-point, among the states within 0.1 eV of the edge.", "The moments are held in their order, which a real crystal may have lost at 300 K. Another order, even of nearly the same energy, can halve or double a heavy mass.", "Values are capped at 50 mₑ. A heavier mass is only rough, and the interpolation's noise can make it far too light.", "These masses can depend strongly on the U, and with the same U two codes differed by a quarter in one of our tests. Real carriers in such a crystal may hop as small polarons, which are left out.", "Coordinates of k are in the reciprocal axes of the conventional cell.", "The remaining notes are on the crystal's structure and ground state.", "In our tests on five chlorides and bromides, the gap in r²SCAN with a U was up to 1.5 eV too narrow. We have tested no fluoride, whose gap may be several eV too narrow.", "r²SCAN+U can choose the wrong magnetic order, or give one to a crystal that really has none."], "caution": "Some of these results are doubtful; see the notes after them.", "structure": {"cell": {"a": 4.989, "b": 5.591, "c": 13.292}, "sites": [["Sr", "4a", 0.2437, 0.1558, 0.3412], ["Cr", "4a", 0.1738, 0.8614, 0.5883], ["F", "4a", 0.0068, 0.1236, 0.5244], ["F", "4a", 0.0793, 0.3688, 0.8068], ["F", "4a", 0.0641, 0.1338, 0.9791], ["F", "4a", 0.1219, 0.9328, 0.1691], ["F", "4a", 0.159, 0.3955, 0.1555]], "relaxed_in": "r²SCAN+U (U = 1 eV on Cr)", "starting_structure": "a guess, made by putting other elements into another crystal's structure, and relaxing or resizing it with learned potentials"}, "values": {"electron_mass_mₑ": "over 50", "electron_masses_by_direction_mₑ": {"along b": "over 50", "along a": "over 50", "along c": "over 50"}, "electron_density_of_states_mass_mₑ": 27, "effective_density_of_conduction_states_at_300_K_per_cm3": 3.6e+21, "conduction_bottom_at": "near k = (0.18, 0, 0.17)", "distance_to_the_next_conduction_band_of_its_spin_eV": 0.0, "hole_mass_mₑ": 26, "hole_masses_by_direction_mₑ": {"along b": 9.2, "along a": "over 50", "along c": "over 50"}, "hole_density_of_states_mass_mₑ": 23, "effective_density_of_valence_states_at_300_K_per_cm3": 2.8e+21, "valence_top_at": "zone-boundary point k = (0.5, 0.5, 0)", "distance_to_the_next_valence_band_of_its_spin_eV": 0.0}, "ground_state": {"method": "r²SCAN+U", "program": "dft", "energy_above_hull_meV_per_atom": 0, "magnetic_order": "antiferromagnetic", "kind_of_order_is_decided_in_this_method": false}, "notes_on_the_results": {"notes": ["The conduction band comes within 0.02 eV of its bottom at a point near k = (0.19, 0, 0.16) too.", "Electrons, whose edge lies at a point near k = (0.18, 0, 0.17): 69 mₑ along b, 280 along a and 400 along c, with a harmonic mean of 150. Their band comes within 0.02 eV of that edge at a point near k = (0.19, 0, 0.16). Their density-of-states mass, with all bands and valleys, is 27.4 mₑ. At the edge's own wavevector, the next band of its spin lies 0.07 eV higher. Among the states within 0.1 eV of the edge, that vertical distance falls to zero.", "Holes, whose edge lies at the zone-boundary point k = (0.5, 0.5, 0): 9.19 mₑ along b, 120 along a and 20000 along c, with a harmonic mean of 25.5. Their density-of-states mass, with all bands and valleys, is 23.4 mₑ. Two bands of one spin meet at the edge, to within 5 meV.", "The remaining notes are on the crystal's structure and ground state.", "The magnetic order is undecided, since the lowest states are too close to rank with confidence.", "The gap depends on the order: in r²SCAN+U and on the same k-points, another state, with a net moment of 1.5 μB per formula unit, has a gap that is 0.31 eV narrower."], "on_the_method": {"known_error": "We have no test on magnets or on bands as narrow as its electrons' and holes', whose masses depend strongly on the functional and the U, and whose real carriers often hop as small polarons."}}, "run_times": {"this_property": ["r²SCAN+U single point with band energies, 5 runs (28 atoms, 100 k-points, spin-polarised): from 30 s (bands at 1 k-point) to 4.1 min (bands at 320 k-points) on 16 vCPUs, summing to 9.1 min.", "BoltzTraP2, band interpolation and Boltzmann transport (28 atoms, 20 bands, 55 irreducible k-points): 6 s on 4 vCPUs (AMD EPYC).", "Together these used 2.4 vCPU-hours."]}}